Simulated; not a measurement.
{"formula": "Cm2SeS", "space_group": "R-3m", "property": "relaxed structure and formation energy", "method": {"name": "r²SCAN", "program": "dft", "known_error": "On compounds of Pa to Cm in our tests, with or without rVV10, it missed over 50 measured formation enthalpies by 0.07 to 0.08 eV per atom and 147 volumes by 2.2% on average."}, "notes": ["DFT took every step of the relaxation. No distortion of lower symmetry was looked for, except any that an order of spins or orbitals brings, so the crystal may be unstable against one.", "The values with spin–orbit coupling rest on a further run, with no atom moved and the spins started along c. All the others leave it out. With Pa to Cm we haven't tested the coupling's effect on the formation energy against measurement, and it can differ much between functionals and between programs.", "The hull is built from a list of measured and predicted phases of these elements, in the same method. Most of those were relaxed by a learned potential and then loosely by DFT, which in a few left the potential's cell as it was.", "In our tests the cohesive energies of Th to Cm missed by up to 1 eV per atom.", "The density takes Cm's mass number as 247.", "The states at the Fermi level are averaged over about 0.1 eV.", "Our list of phases has no other structure of this formula, so none was compared.", "Nearly all the compounds of Cm from which the hull is built are copies of like elements' compounds, so a missing competing phase is likelier than usual.", "Curium has no stable isotope, so this crystal is radioactive.", "r²SCAN can choose the wrong magnetic order in a metal."], "caution": "Some of these results are doubtful; see the notes after them.", "values": {"formation_energy_eV_per_atom": -2.031, "energy_above_hull_meV_per_atom": 0, "cohesive_energy_eV_per_atom": 5.29, "band_gap_eV": 0.0, "states_at_fermi_level_per_eV_per_atom": 0.39, "unenhanced_sommerfeld_coefficient_mJ_per_K2_per_mol_of_atoms": 0.92, "density_g_per_cm3": 10.57, "volume_Å3_per_atom": 23.76, "magnetic_order": "antiferromagnetic", "kind_of_order_is_decided_in_this_method": true, "net_moment_μB_per_formula_unit": 0.0, "formation_energy_with_spin_orbit_eV_per_atom": -2.001, "band_gap_with_spin_orbit_eV": 0.0, "states_at_fermi_level_with_spin_orbit_per_eV_per_atom": 0.4, "dimensions_of_bonding": 3, "is_polar": false, "nearest_neighbours_Å": {"Cm–S": 2.79, "Cm–Se": 2.96}, "neighbours": {"Cm": "3 S at 2.79 Å and 3 Se at 2.96 Å [CmS₃Se₃ octahedron, angles 86 to 93°]", "Se": "6 Cm at 2.96 Å", "S": "6 Cm at 2.79 Å"}, "shortest_distances_of_other_pairs_Å": {"Cm–Cm": 3.85}, "lowest_mixture_of_other_formulas": [{"formula": "CmS", "space_group": "Fm-3m", "share_of_atoms": 0.5, "formation_energy_eV_per_atom": -2.145, "structure_is_by_analogy": true}, {"formula": "CmSe", "space_group": "Fm-3m", "share_of_atoms": 0.5, "formation_energy_eV_per_atom": -1.908, "structure_is_by_analogy": true}], "energy_above_that_mixture_meV_per_atom": -5}, "structure": {"cell": {"a": 4.053, "c": 20.045}, "sites": [["Cm", "6c", 0, 0, 0.2429], ["Se", "3a", 0, 0, 0], ["S", "3b", 0, 0, 0.5]], "relaxed_in": "r²SCAN", "before_relaxation": {"source": "a guess, made by putting other elements into another crystal's structure, with its cell estimated from like compounds, by learned potentials and a fit to DFT's volumes", "space_group": "R-3m", "cell": {"a": 4.062, "c": 20.053}, "sites": [["Cm", "6c", 0, 0, 0.2418], ["Se", "3a", 0, 0, 0], ["S", "3b", 0, 0, 0.5]]}}, "notes_on_the_results": {"notes": ["Through its 3 Se and 3 S, Cm shares edges with 12 Cm, and corners with 6 Cm (Cm–S/Se–Cm 180°).", "The formation energy is relative to antiferromagnetic distorted double hcp Cm, trigonal Se and orthorhombic S₈.", "The relaxed crystal is itself among the listed phases, one built by analogy with a form of Sm₂SeS.", "In its magnetic order, a distortion strains the crystal by up to 0.7%, which is averaged out in the structure that is given."]}, "run_times": {"relaxation_and_ground_state": ["r²SCAN single point, 6 runs (spin-polarised): from 17 s to 32 s (both of those: 4 atoms, 500 k-points, light settings) on 4 vCPUs (Intel Xeon), summing to 2.5 min.", "r²SCAN single point, 6 runs (8 atoms, spin-polarised): from 14 s (256 k-points, light settings) to 28 s (432 k-points) on 16 vCPUs (Intel Xeon), summing to 1.9 min.", "r²SCAN relaxation, 3 runs (spin-polarised): from 42 s (4 atoms, 500 k-points, 5 steps) to 2.1 min (8 atoms, 224 k-points, 6 steps) on 16 vCPUs (Intel Xeon), summing to 4.8 min.", "r²SCAN single point with band energies (8 atoms, 432 k-points, bands at 298 k-points, spin-polarised): 1.7 min on 16 vCPUs (Intel Xeon).", "r²SCAN single point with density of states (8 atoms, 96 k-points, 768-point k-mesh for the density of states, spin-polarised): 35 s on 16 vCPUs (Intel Xeon).", "r²SCAN+SOC single point with density of states (8 atoms, 96 k-points, 768-point k-mesh for the density of states): 7.7 min on 16 vCPUs (Intel Xeon).", "Together these used 4.6 vCPU-hours."]}}